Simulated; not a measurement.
{"series": "Ions by the loss of F from OsOₙF2, in the gas", "what_changes": "the number of O ligands, n", "about": "These values are gathered from the members' own records, and the series may have further members that aren't given here. A pair of members is compared in the methods that have both. The methods disagree on it if two put it in opposite orders, each by more than any stated margin, and it's otherwise too close to tell if one is within that margin. Signs are counted likewise. A percentage is null where the mean size is within the margin. Agreement between methods doesn't show that they're right.", "quantities": [{"quantity": "the threshold at 0 K of dissociative attachment, with the electron on what is lost, in eV", "methods_and_checks": ["A threshold is the least energy that an electron has to bring for the parts at rest, with no barrier or resonance calculated, and a negative one means that the step gives out energy. Single points in PySCF, in a triple-zeta basis with diffuse functions (quadruple zeta for CCSD(T)), on ωB97X-D3(BJ) structures, with a shared spin–orbit shift and, unless the value is vertical, zero-point energy. A member may never have been made. Each ion has the lowest form that any start reached. Other isomers weren't searched for, and may lie lower. Thresholds of attachment aren't checked against measurements."], "members": [{"member": "e⁻ + OsF2 → OsF + F⁻", "note": "The spin–orbit shift, which is only rough for a transition metal's ions, is 0.38 eV for this value.", "ωB97M-V": 1.83, "PBE0-D3(BJ)": 2.01, "r²SCAN-D4": 1.97, "B2GP-PLYP-D3(BJ)": 1.81, "CCSD(T)": 1.83}, {"member": "e⁻ + OsOF2 → OsOF + F⁻", "ωB97M-V": 1.37, "PBE0-D3(BJ)": 1.55, "r²SCAN-D4": 1.89, "B2GP-PLYP-D3(BJ)": 1.42, "CCSD(T)": 1.4}, {"member": "e⁻ + OsO2F2 → OsO2F + F⁻", "ωB97M-V": 0.03, "PBE0-D3(BJ)": 0.13, "r²SCAN-D4": 0.28, "B2GP-PLYP-D3(BJ)": 0.03, "CCSD(T)": 0.01}, {"member": "e⁻ + OsO3F2 → OsO3F + F⁻", "ωB97M-V": -0.48, "PBE0-D3(BJ)": -0.29, "r²SCAN-D4": 0.1, "B2GP-PLYP-D3(BJ)": 0.19, "CCSD(T)": -0.14}], "agreement": {"margin": 0.05, "all methods": {"on_each_member's_sign": {"agree": 2, "disagree": 1, "too_close_to_tell": 1}, "on_each_pair's_order": {"agree": 5, "disagree": 1}}, "PBE0-D3(BJ) against ωB97M-V": {"on_each_member's_sign": {"agree": 3, "disagree": 0, "too_close_to_tell": 1}, "on_each_pair's_order": {"agree": 6, "disagree": 0}, "mean_difference": 0.162, "mean_absolute_difference_as_percent_of_the_mean_size": 17.5, "mean_absolute_difference_in_changes_between_members_as_percent_of_their_mean_size": 3.3}, "r²SCAN-D4 against ωB97M-V": {"on_each_member's_sign": {"agree": 2, "disagree": 1, "too_close_to_tell": 1}, "on_each_pair's_order": {"agree": 6, "disagree": 0}, "mean_difference": 0.372, "mean_absolute_difference_as_percent_of_the_mean_size": 40.2, "mean_absolute_difference_in_changes_between_members_as_percent_of_their_mean_size": 19.2}, "B2GP-PLYP-D3(BJ) against ωB97M-V": {"on_each_member's_sign": {"agree": 2, "disagree": 1, "too_close_to_tell": 1}, "on_each_pair's_order": {"agree": 5, "disagree": 1}, "mean_difference": 0.175, "mean_absolute_difference_as_percent_of_the_mean_size": 19.9, "mean_absolute_difference_in_changes_between_members_as_percent_of_their_mean_size": 25.6}, "CCSD(T) against ωB97M-V": {"on_each_member's_sign": {"agree": 3, "disagree": 0, "too_close_to_tell": 1}, "on_each_pair's_order": {"agree": 6, "disagree": 0}, "mean_difference": 0.0875, "mean_absolute_difference_as_percent_of_the_mean_size": 10.5, "mean_absolute_difference_in_changes_between_members_as_percent_of_their_mean_size": 13.4}}}, {"quantity": "the threshold at 0 K of dissociative ionisation, in eV", "methods_and_checks": ["A threshold is the least energy that an electron has to bring for the parts at rest, with no barrier or resonance calculated, and a negative one means that the step gives out energy. Single points in PySCF, in a triple-zeta basis with diffuse functions (quadruple zeta for CCSD(T)), on ωB97X-D3(BJ) structures, with a shared spin–orbit shift and, unless the value is vertical, zero-point energy. A member may never have been made. Each ion has the lowest form that any start reached. Other isomers weren't searched for, and may lie lower. The check that follows covers only the members that are marked as within it. On 16 measured thresholds of dissociative ionisation (of halomethanes, three hydrides and three carbonyls), ωB97M-V is off by a mean of 0.25 eV (2.1%), which passes the limit of 3% that was set beforehand, as do its trends."], "members": [{"member": "e⁻ + OsF2 → OsF⁺ + F + 2 e⁻", "ωB97M-V": 14.08, "PBE0-D3(BJ)": 14.03, "r²SCAN-D4": 14.22, "B2GP-PLYP-D3(BJ)": 14.07, "CCSD(T)": 14.08}, {"member": "e⁻ + OsOF2 → OsOF⁺ + F + 2 e⁻", "note": "The methods disagree on the spin of OsOF⁺: the triplet is lower in PBE0-D3(BJ) and r²SCAN-D4, by up to 0.13 eV. The relaxed OsOF⁺ is taken as the singlet in every method. In ωB97M-V, OsOF⁺ is a mixture of spins (⟨S²⟩ is 0.50, against 0.00 for a pure singlet), and no energy is corrected for that.", "ωB97M-V": 14.33, "PBE0-D3(BJ)": 14.29, "r²SCAN-D4": 14.48, "B2GP-PLYP-D3(BJ)": 14.27, "CCSD(T)": 14.3}, {"member": "e⁻ + OsO2F2 → OsO2F⁺ + F + 2 e⁻", "ωB97M-V": 13.67, "PBE0-D3(BJ)": 13.63, "r²SCAN-D4": 13.72, "B2GP-PLYP-D3(BJ)": 13.41, "CCSD(T)": 13.46}, {"member": "e⁻ + OsO3F2 → OsO3F⁺ + F + 2 e⁻", "ωB97M-V": 12.59, "PBE0-D3(BJ)": 12.53, "r²SCAN-D4": 12.7, "B2GP-PLYP-D3(BJ)": 12.43, "CCSD(T)": 12.55}], "agreement": {"margin": 0.05, "all methods": {"on_each_member's_sign": {"agree": 4, "disagree": 0}, "on_each_pair's_order": {"agree": 6, "disagree": 0}}, "PBE0-D3(BJ) against ωB97M-V": {"on_each_member's_sign": {"agree": 4, "disagree": 0}, "on_each_pair's_order": {"agree": 6, "disagree": 0}, "mean_difference": -0.0475, "mean_absolute_difference_as_percent_of_the_mean_size": 0.3, "mean_absolute_difference_in_changes_between_members_as_percent_of_their_mean_size": 1.2}, "r²SCAN-D4 against ωB97M-V": {"on_each_member's_sign": {"agree": 4, "disagree": 0}, "on_each_pair's_order": {"agree": 6, "disagree": 0}, "mean_difference": 0.113, "mean_absolute_difference_as_percent_of_the_mean_size": 0.8, "mean_absolute_difference_in_changes_between_members_as_percent_of_their_mean_size": 5.9}, "B2GP-PLYP-D3(BJ) against ωB97M-V": {"on_each_member's_sign": {"agree": 4, "disagree": 0}, "on_each_pair's_order": {"agree": 6, "disagree": 0}, "mean_difference": -0.123, "mean_absolute_difference_as_percent_of_the_mean_size": 0.9, "mean_absolute_difference_in_changes_between_members_as_percent_of_their_mean_size": 15.1}, "CCSD(T) against ωB97M-V": {"on_each_member's_sign": {"agree": 4, "disagree": 0}, "on_each_pair's_order": {"agree": 6, "disagree": 0}, "mean_difference": -0.07, "mean_absolute_difference_as_percent_of_the_mean_size": 0.5, "mean_absolute_difference_in_changes_between_members_as_percent_of_their_mean_size": 11.4}}}, {"quantity": "the threshold at 0 K of dissociative attachment, with the electron on what remains, in eV", "methods_and_checks": ["A threshold is the least energy that an electron has to bring for the parts at rest, with no barrier or resonance calculated, and a negative one means that the step gives out energy. Single points in PySCF, in a triple-zeta basis with diffuse functions (quadruple zeta for CCSD(T)), on ωB97X-D3(BJ) structures, with a shared spin–orbit shift and, unless the value is vertical, zero-point energy. A member may never have been made. Each ion has the lowest form that any start reached. Other isomers weren't searched for, and may lie lower. Thresholds of attachment aren't checked against measurements."], "members": [{"member": "e⁻ + OsF2 → OsF⁻ + F", "ωB97M-V": 3.56, "PBE0-D3(BJ)": 3.6, "r²SCAN-D4": 3.64, "B2GP-PLYP-D3(BJ)": 3.52, "CCSD(T)": 3.38}, {"member": "e⁻ + OsOF2 → OsOF⁻ + F", "ωB97M-V": 2.1, "PBE0-D3(BJ)": 2.1, "r²SCAN-D4": 2.38, "B2GP-PLYP-D3(BJ)": 2.02, "CCSD(T)": 1.86}, {"member": "e⁻ + OsO2F2 → OsO2F⁻ + F", "ωB97M-V": 0.72, "PBE0-D3(BJ)": 0.86, "r²SCAN-D4": 1.28, "B2GP-PLYP-D3(BJ)": 0.94, "CCSD(T)": 0.76}, {"member": "e⁻ + OsO3F2 → OsO3F⁻ + F", "ωB97M-V": -0.39, "PBE0-D3(BJ)": -0.12, "r²SCAN-D4": 0.42, "B2GP-PLYP-D3(BJ)": 0.22, "CCSD(T)": -0.1}], "agreement": {"margin": 0.05, "all methods": {"on_each_member's_sign": {"agree": 3, "disagree": 1}, "on_each_pair's_order": {"agree": 6, "disagree": 0}}, "PBE0-D3(BJ) against ωB97M-V": {"on_each_member's_sign": {"agree": 4, "disagree": 0}, "on_each_pair's_order": {"agree": 6, "disagree": 0}, "mean_difference": 0.113, "mean_absolute_difference_as_percent_of_the_mean_size": 6.6, "mean_absolute_difference_in_changes_between_members_as_percent_of_their_mean_size": 6.9}, "r²SCAN-D4 against ωB97M-V": {"on_each_member's_sign": {"agree": 3, "disagree": 1}, "on_each_pair's_order": {"agree": 6, "disagree": 0}, "mean_difference": 0.432, "mean_absolute_difference_as_percent_of_the_mean_size": 25.6, "mean_absolute_difference_in_changes_between_members_as_percent_of_their_mean_size": 18.7}, "B2GP-PLYP-D3(BJ) against ωB97M-V": {"on_each_member's_sign": {"agree": 3, "disagree": 1}, "on_each_pair's_order": {"agree": 6, "disagree": 0}, "mean_difference": 0.177, "mean_absolute_difference_as_percent_of_the_mean_size": 14.0, "mean_absolute_difference_in_changes_between_members_as_percent_of_their_mean_size": 17.6}, "CCSD(T) against ωB97M-V": {"on_each_member's_sign": {"agree": 4, "disagree": 0}, "on_each_pair's_order": {"agree": 6, "disagree": 0}, "mean_difference": -0.0225, "mean_absolute_difference_as_percent_of_the_mean_size": 11.1, "mean_absolute_difference_in_changes_between_members_as_percent_of_their_mean_size": 13.7}}}]}